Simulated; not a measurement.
{"formula": "Ti2CuGa", "space_group": "P4/mmm", "property": "plasma frequency and Fermi velocity", "method": {"name": "r²SCAN", "program": "The DFT code and BoltzTraP2 26.3.1", "known_error": "In our tests on 28 metals, its plasma frequencies missed the measured ones by 13% in the median and were mostly too high, most of all in the magnets Fe and FeSn, at 1.7 and 2.6 times the measured."}, "notes": ["BoltzTraP2 interpolated the bands from 308 irreducible k-points. The sums over the Fermi surface are at 300 K, without spin–orbit coupling. The plasma frequency is Drude's, unscreened. All electrons are taken to have one mean free path λ, which isn't calculated. Correlations that make electrons heavier are left out.", "These are the figures of the magnetic order that is given, and can change much with that order.", "The remaining notes are on the crystal's structure and ground state.", "r²SCAN can give a metal moments that are too large, or that the real one lacks, and can choose the wrong order."], "caution": "The crystal's structure or ground state is in some doubt; see the notes after the results.", "values": {"plasma_frequency_eV": 4.71, "rms_fermi_velocity_1e5_m_per_s": 5.05, "resistivity_times_mean_free_path_1e-16_ohm_m2": 11.7, "lowest_plasma_frequency_eV": 3.72, "highest_plasma_frequency_eV": 5.13, "resistivity_times_mean_free_path_along_best_axis_1e-16_ohm_m2": 10.0, "resistivity_times_mean_free_path_along_worst_axis_1e-16_ohm_m2": 17.6, "spin_polarisation_of_current_percent": 1}, "structure": {"cell": {"a": 3.942, "c": 3.844}, "sites": [["Ti", "2e", 0, 0.5, 0.5], ["Cu", "1a", 0, 0, 0], ["Ga", "1c", 0.5, 0.5, 0]], "relaxed_in": "r²SCAN", "starting_structure": "a calculated one from the Alexandria database"}, "ground_state": {"method": "r²SCAN", "program": "dft", "energy_above_hull_meV_per_atom": 28, "magnetic_order": "ferromagnetic", "kind_of_order_is_decided_in_this_method": false}, "notes_on_the_results": {"notes": ["The plasma frequency is 5.13 eV in the ab plane and 3.72 along c, with a root mean square of 4.71.", "The resistivity times λ is 10.0 × 10⁻¹⁶ Ω m² in the ab plane and 17.6 along c, with a harmonic mean of 11.7.", "The mean plasma frequency is 3.34 eV for the majority spin and 3.32 eV for the minority spin, which add in squares. In these sums the two spins have 0.28 and 0.21 states per eV and atom, with root-mean-square velocities of 4.73 and 5.45 × 10⁵ m/s. With one relaxation time, the current's spin polarisation is 1%, in favour of the majority spin.", "The remaining notes are on the crystal's structure and ground state.", "The magnetic order is undecided, since the lowest states are too close to rank with confidence."]}, "run_times": {"this_property": ["r²SCAN single point with band energies, 3 runs (4 atoms, 3,456 k-points, spin-polarised): from 11 s (bands at 128 k-points) to 13 s (bands at 320 k-points) on 16 vCPUs (AMD EPYC), summing to 36 s.", "BoltzTraP2, band interpolation and Boltzmann transport, 2 runs (4 atoms, 10 bands): 9 s (128 irreducible k-points) and 9 s (308 irreducible k-points) on 4 vCPUs (Intel Xeon).", "Together these used 11 vCPU-minutes."]}}